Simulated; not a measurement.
{"formula": "Y3Zr3RuBi2", "space_group": "P-62m", "property": "electric field gradients and quadrupole couplings", "method": {"name": "r²SCAN+rVV10", "program": "dft", "known_error": "In our tests on 74 crystals, none a known magnet or with a U, 83 quadrupole couplings lay typically 10% from the measured ones, but small ones can be far off, and in four salts with nearly degenerate d orbitals Fe's Mössbauer splittings were mostly 1.6 to 3 times too large."}, "notes": ["The gradients are for atoms at rest. Vzz is the tensor's principal value of largest size. A coupling is the size of eQVzz/h, for the isotope's tabulated quadrupole moment Q (Stone, IAEA, INDC(NDS)-0833, 2021, and for Bi arXiv:2503.19488). The gradients are calculated with harder PAW data than usual, which can change the gradients at elements other than Bi by about a tenth.", "Spin–orbit coupling is left out, which can move the gradients at and beside Bi. In our tests it moved some heavy elements' by next to nothing, and Bi's in Bi₂Se₃ by over half.", "The gradients are those of the magnetic state, whose order, uneven filling of the orbitals or slight distortion can give a site a gradient or an asymmetry that the structure's symmetry forbids. Where it makes a site's atoms differ, the largest is given. An NQR line leaves out the hyperfine field of that order, which would split it."], "caution": "Some of these results are doubtful; see the notes after them.", "structure": {"cell": {"a": 8.043, "c": 4.077}, "sites": [["Y", "3f", 0.3978, 0, 0], ["Zr", "3g", 0.7735, 0, 0.5], ["Ru", "1a", 0, 0, 0], ["Bi", "2d", "1/3", "2/3", 0.5]], "relaxed_in": "r²SCAN+rVV10", "starting_structure": "a calculated one from the Open Quantum Materials Database"}, "values": {"sites": {"Y": {"Vzz_1e21_V_per_m2": -4.87, "asymmetry": 0.61}, "Zr": {"Vzz_1e21_V_per_m2": 4.72, "asymmetry": 0.47, "isotope": "91Zr", "quadrupole_coupling_size_MHz": 20.1, "highest_NQR_line_MHz": 5.79}, "Ru": {"Vzz_1e21_V_per_m2": 3.67, "asymmetry": 0.0, "isotope": "101Ru", "quadrupole_coupling_size_MHz": 40.8, "highest_NQR_line_MHz": 12.3}, "Bi": {"Vzz_1e21_V_per_m2": -11.1, "asymmetry": 0.0, "Vzz_axis": "along c", "isotope": "209Bi", "quadrupole_coupling_size_MHz": 113, "highest_NQR_line_MHz": 18.8}}}, "ground_state": {"method": "r²SCAN+rVV10", "program": "dft", "energy_above_hull_meV_per_atom": 97, "magnetic_order": "ferromagnetic"}, "notes_on_the_results": {"notes": ["By Löwdin's projections, Bi's p orbital along the axis of Vzz holds 1.32 electrons, and the two across it 1.29 each on average. These counts move charge from anions to cations, so they compare only between sites with like neighbours, and to about 0.03 electron. In our tests an imbalance of under 0.2 electron followed the gradient poorly.", "At Y, Zr and Ru, a coarser mesh of k-points may change the gradient by up to a quarter, or by 0.04 × 10²¹ V/m² where it is small.", "The remaining notes are on the crystal's structure and ground state.", "DFT often gives a metal weak moments that the real one lacks, so this one's may not be real."]}, "run_times": {"this_property": ["r²SCAN+rVV10 single point with electric field gradients, 2 runs (9 atoms, spin-polarised, 800 eV cutoff): 3.9 min (1,024 k-points) and 4.0 min (2,000 k-points) on 16 vCPUs.", "r²SCAN+rVV10 single point (9 atoms, 432 k-points, spin-polarised): 43 s on 16 vCPUs (Intel Xeon).", "Together these used 2.3 vCPU-hours."]}}